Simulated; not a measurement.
{"formula": "Y8SnAs3Te4", "space_group": "R-3m", "property": "electric field gradients and quadrupole couplings", "method": {"name": "r²SCAN+rVV10", "program": "dft", "known_error": "In our tests on 74 crystals, 83 quadrupole couplings of various elements lay typically 10% from the measured ones, and within 25% four times in five, though small ones can be far off."}, "notes": ["The gradients are for atoms at rest. Vzz is the tensor's principal value of largest size. A coupling is the size of eQVzz/h, for the isotope's tabulated quadrupole moment Q (Stone, IAEA, INDC(NDS)-0833, 2021). A site's number counts its element's sites in the structure's order.", "Spin–orbit coupling is left out, which can move the gradients at and beside Sn and Te. In our tests it moved some heavy elements' by next to nothing, and Bi's in Bi₂Se₃ by over half."], "caution": "Some of these results are doubtful; see the notes after them.", "values": {"sites": {"Y1": {"Vzz_1e21_V_per_m2": 0.19, "asymmetry": 0.0}, "Y2": {"Vzz_1e21_V_per_m2": -1.9, "asymmetry": 0.13}, "Sn": {"Vzz_1e21_V_per_m2": 1.41, "asymmetry": 0.0}, "As": {"Vzz_1e21_V_per_m2": -1.28, "asymmetry": 0.53, "Vzz_axis": "at right angles to c", "isotope": "75As", "quadrupole_coupling_size_MHz": 9.62, "highest_NQR_line_MHz": 5.04}, "Te1": {"Vzz_1e21_V_per_m2": 1.89, "asymmetry": 0.0}, "Te2": {"Vzz_1e21_V_per_m2": -2.37, "asymmetry": 0.38}}}, "structure": {"cell": {"a": 8.482, "c": 21.121}, "sites": [["Y", "6c", 0, 0, 0.2602], ["Y", "18h", 0.163, 0.837, 0.5917], ["Sn", "3a", 0, 0, 0], ["As", "9e", 0.5, 0, 0], ["Te", "3b", 0, 0, 0.5], ["Te", "9d", 0.5, 0, 0.5]], "relaxed_in": "r²SCAN+rVV10", "starting_structure": "a calculated one from the Alexandria database"}, "ground_state": {"method": "r²SCAN+rVV10", "program": "dft", "energy_above_hull_meV_per_atom": 18, "magnetic_order": "none"}, "notes_on_the_results": {"notes": ["By Löwdin's projections, As's p orbital along the axis of Vzz holds 1.36 electrons, and the two across it 1.36 each on average. These counts move charge from anions to cations, so they compare only between sites with like neighbours, and to about 0.03 electron. In our tests an imbalance of under 0.2 electron followed the gradient poorly.", "At Y1, Y2, Sn, Te1 and Te2, a coarser mesh of k-points may change the gradient by up to a quarter, or by 0.04 × 10²¹ V/m² where it is small."]}, "run_times": {"this_property": ["r²SCAN+rVV10 single point with electric field gradients, 2 runs (16 atoms): 17 s (432 k-points) and 17 s (6×6×6 k-mesh) on 16 vCPUs (AMD EPYC).", "r²SCAN+rVV10 single point (16 atoms, 8×8×8 k-mesh): 61 s on 16 vCPUs (Intel Xeon).", "Together these used 25 vCPU-minutes."]}}